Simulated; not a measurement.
{"formula": "Ga2S3", "space_group": "P6_1", "property": "point defect", "of": {"defect": "Si on Ga's site", "site": ["Ga", "6a", 0.0183, 0.364, 0.6636]}, "method": {"name": "r²SCAN supercell at one k-point, searched from several starting structures in PBEsol, corrected for its size, and set against HSE06's band edges", "program": "VASP 6.6.1, with our DFT code for the band edges and the permittivity, and pydefect 0.10.1 for the correction", "known_error": "Twenty donors' levels were 0.15 eV from measured ones on average, but the seven deeper than 0.1 eV were 0.4 off and the worst 1.4; formation energies were 0.5 eV off for Schottky and Frenkel pairs, nearly all in halides, and a like calculation of neutral oxygen vacancies was 0.8 eV off."}, "notes": ["The remaining notes are on the crystal's structure and ground state.", "The gap in r²SCAN is typically 20 to 30% too narrow, by our tests."], "caution": "Some of these results are doubtful; see the notes after them.", "structure": {"cell": {"a": 6.477, "c": 18.14}, "sites": [["Ga", "6a", 0.0055, 0.3316, 0], ["Ga", "6a", 0.0183, 0.364, 0.6636], ["S", "6a", 0.0014, 0.3457, 0.872], ["S", "6a", 0.0149, 0.3337, 0.5363], ["S", "6a", 0.0138, 0.6744, 0.7113]], "relaxed_in": "r²SCAN", "starting_structure": "a calculated one from the Materials Cloud three-dimensional crystals database, as copied in the data set Massive Atomic Diversity"}, "values": {"host_band_gap_eV": 2.93, "stable_charges": null, "transition_levels": [{"charges": "+1/0", "above_valence_band_eV": null, "below_conduction_band_eV": null}, {"charges": "0/-1", "above_valence_band_eV": null, "below_conduction_band_eV": null}], "formation_energy_with_fermi_level_at_valence_band_top_eV": {"+1": -0.76, "0": null, "-1": 4.01, "-2": 7.56, "-3": 10.3}, "formation_energy_with_fermi_level_in_mid_gap_eV": null, "growth_for_these_energies": {"favours_the_defect": "most", "chemical_potentials_from_elements_at_0_K_eV": {"Si": -0.37, "Ga": -0.6}, "in_equilibrium_with": ["solid GaS from the Materials Project", "solid SiS₂ from the Materials Project"]}, "unpaired_electrons": {"+1": 0, "0": 1, "-1": 0}}, "ground_state": {"method": "r²SCAN", "program": "our DFT code", "energy_above_hull_meV_per_atom": 0, "magnetic_order": "none"}, "notes_on_the_results": {"notes": ["Charges from +1 to −3 were calculated, in a supercell of 90 atoms whose images lie 11.2 Å apart. There, at one mean-value k-point, away from Γ, VASP relaxed 21 defect structures with PBEsol, and then, with r²SCAN, the best at each charge that the defect held. A relaxation stops, often at its first step in the second functional, once it is predicted to gain under 4 meV more in the first or 8 meV in the second, and that gain is counted. One that runs out of steps may have up to 50 meV left. The size correction (after Kumagai and Oba) uses a static permittivity of 8.5 to 10.9 by axis. Of two sites it is on the one that is lowest at a charge of +1, by 0.03 eV in PBEsol. Its other charges were started only there, and on another site its levels may differ.", "Aligned by the mean electrostatic potential, HSE06's valence-band top lies 0.42 eV below r²SCAN's, and its conduction-band bottom 0.20 eV above r²SCAN's, whose gap is 2.31 eV with the supercell's settings. Unless it is said below, a deep level stays put while those edges move, so its depth changes by that edge's shift.", "At a charge of +1, it has 4 S at 2.08 to 2.19 Å, where Ga had 4 S at 2.20 to 2.34 Å. At a charge of −1, it has 3 S at 2.17 to 2.44 Å, where Ga had 4 S at 2.20 to 2.34 Å (of which 1 S is now 3.81 Å away), and lies 1.6 Å off the site. At a charge of 0 the defect has the localised electron. 32% of its orbital is on one Si, with 32% in all on two S and 8% on one Ga nearby. The Si's 4 bonds to S, of 2.08 to 2.19 Å, lengthen by between 0.04 and 0.22 Å.", "At a charge of −3 it or the atoms near it can rearrange, but the best such structure that was found misses being stable by 0.43 eV where it comes nearest: it has 4 S at 2.34 to 2.52 Å, where Ga had 4 S at 2.20 to 2.34 Å (of which 1 S is now 2.97 Å away), and lies 0.7 Å off the site, and one S atom has moved 1.1 Å towards the defect's site.", "The following capture's numbers are only for information, and aren't settled, since the energy of one of its two charges isn't. At a charge of 0 the defect can capture a hole from the valence-band top, which frees 2.35 eV. The atoms then move, by 4.7 amu^½ Å in mass-weighted distance, and give 1.07 eV to phonons, so the emission peaks at 1.29 eV. Of that relaxation, 0.10 eV is the correction for the cell's size, mostly for the ions' polarisation beyond it. The motion and its forces are only those within the cell. By the forces that set off that motion, the phonons' mean energy is 32 meV, and so the Huang–Rhys factor is 34. That makes the band 0.43 eV wide at half its height in the cold, and 0.59 eV at 300 K. The two states' parabolas cross 0.39 eV up, which is the classical barrier to capture without light. Any error in HSE06's gap passes into these energies.", "At a charge of 0 the electron is loosely trapped. In our tests such ones came out up to 1.1 eV deeper than in HSE06, so that charge's energy and levels aren't settled. That charge may be the lowest in mid-gap, so the energy there isn't settled.", "These numbers aren't settled, and are only for information. The charges that came out stable are +1, 0 and −1. With the Fermi level at the valence-band top, the formation energy came out at 1.59 eV at a charge of 0. A localised carrier's energy is from an orbital of the distorted cell without it, and moves with its band edge from r²SCAN to HSE06. Counted from the valence-band top, the runs put the level (+1/0) at 2.35 eV and the level (0/−1) at 2.42 eV. In mid-gap the formation energy came out at 0.70 eV.", "With the Fermi level less than 0.76 eV above the valence-band top its energy is below zero, so it would form until it had pushed the Fermi level back.", "Only the nearest neighbours are listed, so longer bonds may be left out. HSE06 often makes so wide a gap too narrow, by a few tenths of an eV or, in the widest, by over 2 eV, so levels may lie further from one edge or both than is given, and one just inside the true gap may be missed. The edges' error also passes into the formation energies of charged states, and of those with a shallow or localised carrier."]}, "run_times": {"this_property": ["Our DFT code, r²SCAN single point (30 atoms, 32 k-points): 25 s on 4 vCPUs (AMD EPYC).", "Our DFT code, HSE06 single point with band energies (30 atoms, 32 k-points, bands at 2 k-points): 3.2 min on 32 vCPUs (AMD EPYC).", "Our DFT code, r²SCAN single point with band energies (30 atoms, 50 k-points, bands at 4 k-points): 13 s on 16 vCPUs (AMD EPYC).", "Our DFT code, r²SCAN DFPT Γ-point phonons, permittivity and Born charges with their ground state (30 atoms, 50 k-points, further k-points of its own for the field's response): 4.8 min on 16 vCPUs (AMD EPYC).", "pydefect, finite-size charge corrections, 30 runs: 2 to 5 s each on 4 vCPUs, summing to 75 s.", "Its runs, timed or not, include those on the perfect crystal, and any on an element, but not those behind its hull of competing phases."]}}